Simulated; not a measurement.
{"formula": "HgGa4As4Se", "space_group": "R3m", "property": "large polarons", "method": {"name": "r²SCAN+rVV10, by Fröhlich's model and Feynman's solution of it, from the band masses, the Born charges and the vibrations at Γ, with the response to a field in r²SCAN", "program": "dft", "known_error": "In our tests on six simple semiconductors and halides, the electrons' coupling lay within 20% of the value that follows from measurements in five (listed by Devreese, arXiv:cond-mat/0004497) and was half of it in CuCl (whose measured phonon we took from memory), and holes, edges of d or f bands and compounds of Pb, Bi or Po weren't tested."}, "notes": ["Spin–orbit coupling is left out. Where an edge is made of the levels of Hg or As or Se, other than s levels, it can change that carrier's mass severalfold, and the other values change with the mass.", "Masses are in electron masses, at the polar phonons' energy from each band edge, and α is the Fröhlich coupling. The model leaves out short-range forces, which can trap a carrier whatever its α.", "The remaining notes are on the crystal's structure and ground state.", "Without spin–orbit coupling, a narrow gap in r²SCAN+rVV10 of a compound of Sb, Te, Hg or Tl can be too wide as well as too narrow.", "With spin–orbit coupling a gap in r²SCAN+rVV10 is usually too narrow, so it needn't be nearer the real one than the gap without."], "caution": "Some of these results are doubtful; see the notes after them.", "structure": {"cell": {"a": 4.026, "c": 50.365}, "sites": [["Hg", "3a", 0, 0, 0], ["Ga", "3a", 0, 0, 0.1949], ["Ga", "3a", 0, 0, 0.3992], ["Ga", "3a", 0, 0, 0.5925], ["Ga", "3a", 0, 0, 0.7971], ["As", "3a", 0, 0, 0.0503], ["As", "3a", 0, 0, 0.2436], ["As", "3a", 0, 0, 0.4479], ["As", "3a", 0, 0, 0.8457], ["Se", "3a", 0, 0, 0.6402]], "relaxed_in": "r²SCAN+rVV10", "starting_structure": "a calculated one, made by putting other elements into a structure from the Materials Project or the Crystallography Open Database and relaxing it with the learned potential PET-OMat"}, "values": {"electron_frohlich_coupling": null, "electron_polaron_binding_meV": null, "electron_polaron_mass_m_e": null, "hole_frohlich_coupling": null, "hole_polaron_binding_meV": null, "hole_polaron_mass_m_e": null, "mean_longitudinal_polar_phonon_meV": null}, "ground_state": {"method": "r²SCAN+rVV10", "program": "dft", "energy_above_hull_meV_per_atom": 17, "magnetic_order": "none"}, "notes_on_the_results": {"notes": ["A polar vibration is so soft that the coupling depends on small errors in the forces. The lowest polar one lies at 22 cm⁻¹, and its kinetic energy is 59% Hg, 16% As and 16% Ga. Adding (2.5 meV)² to the square of each vibration's energy changes the coupling by more than our limit of 8%.", "ε∞ is 11.77 and ε₀ is 15.5, and 1/ε∞ − 1/ε₀, as a mean over directions, is 0.0203. The longitudinal polar modes that screen most lie between 3 and 35 meV. One mean stands for them only roughly. Of all this, only ε∞ counts as a value.", "Electrons, at Γ: the conductivity mass is 0.043, and α uses ⟨√m⟩² = 0.043. Summed over the polar modes, α is 0.13, and with a mean phonon of 17 meV the length √(ħ/2mω) is 72.3 Å. The polaron is bound by 2.3 meV, and its mass is 0.044. None of these numbers for the electrons counts as a value, since they rest on that soft vibration.", "Holes, at Γ: the conductivity mass is 0.36, and α uses ⟨√m⟩² = 0.35, over 2 bands. Summed over the polar modes, α is 0.37, and with a mean phonon of 18 meV the length √(ħ/2mω) is 25.0 Å. The polaron is bound by 6.5 meV, and its mass is 0.38. With the band's anisotropy, the coupling is taken to add to the polaron's mass as α = 0.42 would in a round band. By direction and band, the masses run from about 0.040 to 2.0 or more, so one mass stands for them only roughly. None of these numbers for the holes counts as a value, since they rest on that soft vibration.", "With so narrow a calculated gap, ε∞ and a light band's mass can be far off, and the polarons' values with them."]}, "run_times": {"this_property": ["r²SCAN+rVV10 finite-difference Γ-point phonons with their ground state (10 atoms, 196 k-points): 2.0 min on 16 vCPUs (AMD EPYC).", "r²SCAN DFPT permittivity and Born charges with their ground state (10 atoms, 196 k-points, further k-points of its own for the field's response): 2.5 min on 16 vCPUs (AMD EPYC).", "r²SCAN+rVV10 single point with band energies (10 atoms, 121 k-points, bands at 56 k-points): 10 s on 16 vCPUs (AMD EPYC).", "Together these used 74 vCPU-minutes."]}}